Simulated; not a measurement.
{"formula": "MgHfTeO6", "space_group": "P-31c", "property": "relaxed structure and formation energy", "method": {"name": "r²SCAN", "program": "dft", "known_error": "On oxides and halides in our tests, it missed measured formation enthalpies by 0.07 eV per atom and volumes by 1% on average. Its competing phases and elements may have used any of our builds. Put on one zero, their energies agreed within 0.13 meV per atom in nine of ten, but about one magnetic run in fifty ended in another state."}, "notes": ["A learned potential took the relaxation's first steps, and DFT finished it. No distortion of lower symmetry was looked for, except any that an order of spins or orbitals brings, so the crystal may be unstable against one.", "The values with spin–orbit coupling rest on a further run, with no atom moved. All the others leave it out.", "The hull is built from a list of measured and predicted phases of these elements, in the same method. Most of those were relaxed by a learned potential and then loosely by DFT, which in a few left the potential's cell as it was.", "In our tests the cohesive energies of 22 transition metals missed by 0.4 eV per atom on average, and a compound carries its elements' errors in proportion.", "The formation energy is relative to hcp Mg, hcp Hf, trigonal Te and O₂ molecules.", "Our list of phases has no other structure of this formula, so none was compared.", "The gap in r²SCAN is typically 20 to 30% too narrow, by our tests."], "structure": {"cell": {"a": 5.253, "c": 8.971}, "sites": [["Mg", "2b", 0, 0, 0], ["Hf", "2c", "1/3", "2/3", 0.25], ["Te", "2d", "2/3", "1/3", 0.25], ["O", "12i", 0.0227, 0.3619, 0.6323]], "relaxed_in": "r²SCAN", "before_relaxation": {"source": "a calculated one from the Alexandria database", "space_group": "P-31c", "cell": {"a": 5.296, "c": 9.118}, "sites": [["Mg", "2b", 0, 0, 0], ["Hf", "2c", "1/3", "2/3", 0.25], ["Te", "2d", "2/3", "1/3", 0.25], ["O", "12i", 0.02, 0.3613, 0.6328]]}}, "values": {"formation_energy_eV_per_atom": -2.347, "energy_above_hull_meV_per_atom": 103, "cohesive_energy_eV_per_atom": 5.39, "band_gap_eV": 3.6, "gap_is_direct": false, "least_direct_gap_eV": 3.63, "density_g_per_cm3": 6.61, "volume_Å3_per_atom": 11.91, "magnetic_order": "none", "formation_energy_with_spin_orbit_eV_per_atom": -2.338, "band_gap_with_spin_orbit_eV": 3.61, "least_direct_gap_with_spin_orbit_eV": 3.63, "dimensions_of_bonding": 3, "is_polar": false, "nearest_neighbours_Å": {"Te–O": 1.93, "Hf–O": 2.09, "Mg–O": 2.19}, "neighbours": {"Mg": "6 O at 2.19 Å [MgO₆ octahedron, angles 87 to 93°]", "Hf": "6 O at 2.09 Å [HfO₆ octahedron, angles 78 to 97°]", "Te": "6 O at 1.93 Å [TeO₆ octahedron, angles 86 to 93°]", "O": "1 Te at 1.93 Å, 1 Hf at 2.09 Å and 1 Mg at 2.19 Å"}, "shortest_distances_of_other_pairs_Å": {"Mg–Hf": 3.77}, "lowest_mixture_of_other_formulas": [{"formula": "MgTeO4", "space_group": "P2/c", "share_of_atoms": 0.667, "formation_energy_eV_per_atom": -1.775, "structure_is_from": "the Materials Project"}, {"formula": "HfO2", "space_group": "P2_1/c", "share_of_atoms": 0.333, "formation_energy_eV_per_atom": -3.802, "structure_is_from": "the Materials Project"}], "energy_above_that_mixture_meV_per_atom": 103}, "notes_on_the_results": {"notes": ["Through its 6 O, Mg shares corners with 6 Hf and 6 Te. Through its 6 O, Hf shares edges with 3 Te, and corners with 6 Mg. Through its 6 O, Te shares edges with 3 Hf, and corners with 6 Mg.", "No moments survive from a start with parallel spins.", "The band gap is indirect, from a point near k = (0.48, −0.24, 0.34) to Γ. The least direct gap lies at Γ. Here k is in the reciprocal axes of the conventional cell."]}, "run_times": {"relaxation_and_ground_state": ["The learned potential PET-MAD, first guess at the structure, which DFT may not use (18 atoms): 13 s on 4 vCPUs (AMD EPYC).", "r²SCAN single point, 3 runs (18 atoms): from 8 s (48 k-points) to 16 s (245 k-points) on 4 vCPUs (AMD EPYC), summing to 34 s.", "r²SCAN relaxation (18 atoms, 48 k-points, 6 steps): 15 s on 4 vCPUs (AMD EPYC).", "r²SCAN single point with band energies, 2 runs (18 atoms, 48 k-points): 12 s (bands at 28 k-points) and 17 s (bands at 52 k-points) on 4 vCPUs (AMD EPYC).", "r²SCAN+SOC single point with band energies (18 atoms, 48 k-points, bands at 10 k-points): 11 s on 16 vCPUs (AMD EPYC).", "Together these used 9.0 vCPU-minutes."]}}